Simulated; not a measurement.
{"material": "P4/mmm MnPt(110) on I4/mcm Cr₅B₃(001)", "family": "joints between two conductors", "design": {"substrate": "Cr5B3", "film": "MnPt", "fit": 1}, "method": "One abrupt interface between two stoichiometric slabs in vacuum, at 0 K, with the film strained to the substrate. Indices are on the axes of each space group's standard setting. Each crystal was relaxed beforehand in r²SCAN+rVV10 in VASP. The learned potential PET-MAD ranked its faces and endings, and with D3 chose the arrangement, and but for magnetic metals and some other magnets set the film's thinning and inner displacements and each slab's far face, which DFT holds as they are. r²SCAN+rVV10 in our DFT code (PAW, 480 eV, dipole correction) relaxed up to 6 Å on each side of the interface, and the same atoms of each slab alone, for up to three pairs of endings. The values are those of the pair with the highest work of separation less the cost of its two cuts, which is the potential's less what the bare slabs gain in DFT.", "check_against_measurements": {"summary": "The works were compared with published values for 30 pairs. The 6 pairs of solid elements, whose values rest on estimated surface energies, were 0.27 J/m² off (root mean square), but the 24 of a metal on a carbide, nitride or boride, mostly measured as liquid drops and then raised by 28% (the median by which the solid metals' calculated surface energies exceed their liquids' measured surface tensions), were 1.3 J/m² too high on average, and their differences hardly beat predicting none (1.15 against 1.26 J/m²). The work functions of 41 faces, nearly all of elements, were 0.31 eV off, and 0.11 eV too low on average. Works between other compounds, and the distance, are unchecked. About a fifth of the library was added after this comparison: most of its magnets, ordered alloys and semimetals, every crystal of over 24 atoms, and those with Pr, Nd or a noble gas.", "properties": {"work of separation": {"bar": "missed, with an error in a change of 1.18 J/m², against a bar of 0.45 and 1.44 for predicting no change", "least_change_taken_as_resolved": "1.45 J/m²"}, "contact potential": {"bar": "missed, with an error in a change of 0.41 eV, against a bar of 0.30 and 0.82 for predicting no change", "least_change_taken_as_resolved": "0.45 eV"}}}, "warnings": ["r²SCAN often makes a magnetic metal's moments too large, as it may MnPt's.", "Nothing tests how far the two crystals would react in time, or whether this interface could be grown. Other faces, endings or oxygen contents can give very different values."], "substrate": {"formula": "Cr5B3", "space_group": "I4/mcm", "lattice_lengths_A": [5.404, 5.404, 9.836], "face": "(001)", "cells_in_the_ending": 1, "outer_planes_before_relaxing": "Cr₄, Cr₂B₄ at 1.4 Å, Cr₄ at 2.9 Å", "on_the_relaxed_bare_face": "each element's outermost atom lies at a depth of 0.0 Å for Cr and 1.3 Å for B", "bare_work_function_eV": 4.41}, "film": {"formula": "MnPt", "space_group": "P4/mmm", "lattice_lengths_A": [2.826, 2.826, 3.649], "face": "(110)", "cells_in_the_ending": 1, "outer_planes_before_relaxing": "MnPt, MnPt at 2.0 Å", "on_the_relaxed_bare_face": "each element's outermost atom lies at a depth of 0.0 Å for Mn and 0.2 Å for Pt", "note": "The lattice lengths are the unstrained crystal's, and the bare levels the strained film's.", "bare_work_function_eV": 4.65}, "fit": "2 cells of MnPt(110) on 1 of Cr₅B₃(001), with [1-1-1] along [100], in 29.2 Å² and 72 atoms; the film is strained by +4.7% and −4.4% in the plane and −0.2% along its normal", "values": {"work_of_separation_J_per_m2": 5.6, "shortest_distance_across_A": 2.47, "contact_potential_eV": 0.24}, "standard_errors": {}, "definitions": {"work_of_separation_J_per_m2": "The energy to part the interface into two relaxed slabs, with the film still strained.", "shortest_distance_across_A": "The shortest distance between an atom of the substrate and one of the film.", "contact_potential_eV": "The film's work function less the substrate's, on the bare faces that join."}, "search": ["the learned potential PET-MAD, with D3's dispersion, relaxed 30 placings of 3 pairs of endings, and has a work of separation of 6.88 J/m² for this one", "Cr₅B₃ ends, before relaxing and in one cell of its face, in Cr₄, Cr₂B₄ at 1.4 Å, Cr₄ at 2.9 Å", "MnPt ends, before relaxing and in one cell of its face, in MnPt, MnPt at 2.0 Å", "MnPt's (110) is (100) on the fcc-like axes that are often used for it", "the potential has no spin, and was given V in place of Mn", "in the search, magnetic MnPt kept its bulk's structure throughout"], "other_endings": ["in the same DFT with Cr₅B₃ ending in B₂, Cr₄ at 1.0 Å, Cr₂B₄ at 2.5 Å, which ranks 0.89 J/m² behind: contact potential −0.79 eV and work of separation 4.70 J/m², with a bare work function of 5.44 eV for Cr₅B₃ and Pt–B nearest across (its joined cell's furthest atom, of Mn, moved 0.40 Å)", "in the same DFT with Cr₅B₃ ending in B, Cr₄ at 1.0 Å, Cr₂B₄ at 2.5 Å (the cut goes through a plane of B₂, and leaves it partly filled, with B), which ranks 0.96 J/m² behind: contact potential −0.30 eV and work of separation 4.67 J/m², with a bare work function of 4.94 eV for Cr₅B₃ and Pt–B nearest across (its joined cell's furthest atom, of B, moved 0.32 Å)"], "bonding": "shortest distance across 2.47 Å (Mn–Cr, the film's atom first); contacts within 1.17 times their covalent radii and 0.7 Å of both atoms' shortest: Mn–Cr 13.7 per nm² at 2.47–2.49 Å, Pt–Cr 27.4 per nm² at 2.71–2.72 Å", "magnetism": ["bulk MnPt is antiferromagnetic, with 4.0 µB on Mn, which came lowest from 6 collinear starts in VASP's r²SCAN before it was relaxed, by 72 meV for each magnetic atom; longer and non-collinear orders weren't tried, and the real crystal's may differ", "in our DFT code's spheres, which differ from VASP's, its magnetic atoms nearest the interface have 3.5 to 3.6 µB on Mn, against 4.3 µB on Mn at the bare face; inside the slab they have 4.0 µB on Mn", "MnPt's cells are counted as magnetic ones, and its slab's moments needn't cancel", "with spins started as in the bulk, the joined cell has −5.1 µB, and its parts 0.0"], "moments_of_the_structures_atoms_bohr_magnetons": [-0.07, -0.07, 0.56, 0.59, 0.6, 0.59, -0.43, -0.44, -0.03, -0.03, -0.03, -0.03, 0.5, 0.51, 0.51, 0.51, -0.01, -0.01, -0.2, -0.21, -0.2, -0.2, 0.06, 0.06, 0.0, 0.0, 0.0, 0.0, 0.19, 0.19, 0.19, 0.19, 0.01, 0.01, -0.42, -0.45, -0.42, -0.45, 0.84, 0.84, 0.06, 0.06, 0.06, 0.06, -1.58, -1.81, -1.58, -1.81, -0.04, -4.23, 4.03, 0.01, -0.01, -4.0, 3.99, 0.04, 0.03, -3.92, 3.52, 0.0, -0.04, -4.23, 4.03, 0.01, -0.01, -4.0, 3.99, 0.04, 0.03, -3.92, 3.58, 0.0], "structure": {"cell_A": [[5.404, 0.0, 0.0], [0.0, 5.404, 0.0], [0.0, 0.0, 38.4]], "symbols": "B B Cr Cr Cr Cr Cr Cr B B B B Cr Cr Cr Cr B B Cr Cr Cr Cr Cr Cr B B B B Cr Cr Cr Cr B B Cr Cr Cr Cr Cr Cr B B B B Cr Cr Cr Cr Pt Mn Mn Pt Pt Mn Mn Pt Pt Mn Mn Pt Pt Mn Mn Pt Pt Mn Mn Pt Pt Mn Mn Pt", "substrate_atoms": 48, "positions_from_the_learned_potential_A": [[2.7, 2.7, 6.61], [0.0, 0.0, 6.61], [0.97, 3.68, 7.22], [1.73, 0.97, 7.21], [4.43, 1.73, 7.21], [3.67, 4.43, 7.21], [5.4, 0.0, 8.77], [2.7, 2.7, 8.77], [3.33, 0.62, 8.63], [2.08, 4.78, 8.63], [4.78, 3.33, 8.63], [0.62, 2.08, 8.63], [4.48, 1.78, 10.12], [3.63, 4.48, 10.12], [0.92, 3.63, 10.12], [1.78, 0.93, 10.12], [5.4, 5.4, 11.14], [2.7, 2.7, 11.14], [3.63, 0.93, 12.16], [4.48, 3.63, 12.16], [1.78, 4.48, 12.16], [0.93, 1.78, 12.16], [2.7, 2.7, 13.6], [5.4, 5.4, 13.6], [0.64, 3.34, 13.6], [4.77, 2.06, 13.6], [2.06, 0.64, 13.6], [3.34, 4.77, 13.6], [1.78, 4.48, 15.04], [0.93, 1.78, 15.04], [3.63, 0.93, 15.04], [4.48, 3.63, 15.04], [2.7, 2.7, 16.06], [0.0, 5.4, 16.06], [0.93, 3.63, 17.08], [1.77, 0.93, 17.08], [4.48, 1.77, 17.08], [3.63, 4.48, 17.08], [0.0, 5.4, 18.47], [2.7, 2.7, 18.46], [3.32, 0.62, 18.54], [2.08, 4.78, 18.54], [4.78, 3.32, 18.55], [0.62, 2.08, 18.54], [4.42, 1.71, 19.95], [3.68, 4.42, 19.95], [0.99, 3.69, 19.95], [1.72, 0.98, 19.95], [1.35, 4.05, 31.79], [4.05, 4.05, 31.79], [2.7, 5.4, 29.79], [2.7, 2.7, 29.79], [1.35, 4.05, 27.8], [4.05, 4.05, 27.8], [2.7, 5.4, 25.81], [2.7, 2.7, 25.81], [1.35, 4.05, 23.81], [4.05, 4.05, 23.81], [2.7, 5.4, 21.82], [2.7, 2.7, 21.82], [4.05, 1.35, 31.79], [1.35, 1.35, 31.79], [5.4, 2.7, 29.79], [5.4, 5.4, 29.79], [4.05, 1.35, 27.8], [1.35, 1.35, 27.8], [5.4, 2.7, 25.81], [5.4, 5.4, 25.81], [4.05, 1.35, 23.81], [1.35, 1.35, 23.81], [5.4, 2.7, 21.82], [5.4, 5.4, 21.82]], "relaxed_positions_A": [[2.7, 2.7, 6.61], [0.0, 0.0, 6.61], [0.97, 3.68, 7.22], [1.73, 0.97, 7.21], [4.43, 1.73, 7.21], [3.67, 4.43, 7.21], [5.4, 0.0, 8.77], [2.7, 2.7, 8.77], [3.33, 0.62, 8.63], [2.08, 4.78, 8.63], [4.78, 3.33, 8.63], [0.62, 2.08, 8.63], [4.48, 1.78, 10.12], [3.63, 4.48, 10.12], [0.92, 3.63, 10.12], [1.78, 0.93, 10.12], [5.4, 5.4, 11.14], [2.7, 2.7, 11.14], [3.63, 0.93, 12.16], [4.48, 3.63, 12.16], [1.78, 4.48, 12.16], [0.93, 1.78, 12.16], [2.7, 2.7, 13.6], [5.4, 5.4, 13.6], [0.64, 3.34, 13.6], [4.77, 2.06, 13.6], [2.06, 0.64, 13.6], [3.34, 4.77, 13.6], [1.78, 4.48, 15.04], [0.93, 1.78, 15.04], [3.63, 0.93, 15.04], [4.48, 3.63, 15.04], [2.7, 2.7, 16.05], [-0.0, 5.4, 16.05], [0.93, 3.63, 17.09], [1.77, 0.93, 17.09], [4.48, 1.78, 17.09], [3.63, 4.48, 17.09], [-0.0, 5.4, 18.44], [2.7, 2.7, 18.44], [3.33, 0.62, 18.56], [2.08, 4.78, 18.56], [4.78, 3.32, 18.56], [0.62, 2.08, 18.56], [4.42, 1.72, 20.0], [3.68, 4.43, 20.01], [0.99, 3.69, 20.0], [1.72, 0.98, 20.01], [1.35, 4.05, 31.88], [4.05, 4.05, 31.88], [2.7, 5.4, 29.89], [2.7, 2.7, 29.89], [1.35, 4.05, 27.9], [4.05, 4.05, 27.9], [2.7, 5.4, 25.91], [2.7, 2.7, 25.9], [1.36, 4.06, 23.93], [4.06, 4.05, 23.91], [2.7, 5.4, 22.05], [2.7, 2.7, 21.86], [4.05, 1.35, 31.88], [1.35, 1.35, 31.88], [5.4, 2.7, 29.89], [5.4, 5.4, 29.89], [4.05, 1.35, 27.9], [1.35, 1.35, 27.9], [5.4, 2.7, 25.91], [5.4, 5.4, 25.9], [4.05, 1.35, 23.93], [1.35, 1.36, 23.91], [5.4, 2.7, 22.05], [5.4, 5.4, 21.86]], "largest_force_eV_per_A": 0.043}, "run_times": ["structure search with the learned potential PET-MAD and D3 (72 atoms): 175 s on 16 vCPUs (AMD EPYC).", "r²SCAN+rVV10 relaxation of a slab in our DFT code, 6 runs (24 to 72 atoms): 52 to 1,606 s each on 16 vCPUs (AMD EPYC, Intel Xeon).", "r²SCAN+rVV10 single point of a slab in our DFT code, 7 runs (24 to 72 atoms): 28 to 3,024 s each on 16 vCPUs (AMD EPYC).", "r²SCAN+rVV10 relaxation of a slab in our DFT code (72 atoms): 9,540 s on 16 vCPUs (AMD EPYC).", "r²SCAN+rVV10 relaxation of a slab in our DFT code (72 atoms): 9,085 s on 16 vCPUs (AMD EPYC)."]}